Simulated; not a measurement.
{"formula": "Zr2Ni3AuAl2", "space_group": "P3m1", "property": "optical response and colour of a metal", "method": {"name": "r²SCAN", "program": "dft", "known_error": "In our tests on 21 metals, its reflectance near 633 nm missed the measured one by 4 percentage points in the median, but by 19 to 28 in copper, TiN and AuAl₂, and in an earlier test by 38 in VN."}, "notes": ["The spectrum is that of independent particles, without local fields or spin–orbit coupling. The free electrons' damping isn't calculated, but taken as 0.1 eV. The transitions between bands are smeared by 0.1 eV, and their lifetimes, which would smooth peaks and dips, are left out.", "A reflectance is a flat surface's at normal incidence, and the colour is that of its mirror reflection in daylight. They and ε are means over polarisations. The film is free-standing and has that mean ε, and the sunlight is AM1.5G. The sphere is far smaller than the wavelength, and a value for a range is a mean over photon energy. The dip is the lowest clear local minimum from 390 to 750 nm, and its place is only rough.", "The lowest plasmon is taken as the first energy at which ε₁ rises through zero with an ε₂ under 2, or under 5 if that zero is sharp. The strongest peak of energy loss can lie far higher. Over 8 eV ε₁ often grazes zero, so the plasmon can be many eV wide, and another zero could have counted. Its energy hasn't been tested against measurement."], "values": {"unscreened_plasma_energy_of_free_electrons_eV": 3.35, "least_unscreened_plasma_energy_over_polarisations_eV": 1.71, "polarisation_of_plasmon_and_onset": "across c", "lowest_plasmon_eV": 15.04, "interband_onset_eV": null, "reflectance_percent": {"450 nm": 49, "550 nm": 48, "633 nm": 43, "650 nm": 42}, "permittivity_at_633_nm": {"ε1": 13, "ε2": 14}, "dip_in_reflectance": {"wavelength_nm": 720, "reflectance_percent": 37}, "interband_ε2": {"0.5 eV": 23, "0.75 eV": 36, "1 eV": 30, "1.25 eV": 18, "1.5 eV": 14, "2 eV": 15, "3 eV": 18, "5 eV": 9.4}, "colour_CIELAB": {"L*": 74, "a*": -3, "b*": -3, "C*": 4}, "sunlight_absorbed_by_an_opaque_piece_percent": 49, "daylight_through_a_10_nm_film_percent": 23, "width_of_hyperbolic_range_eV": 0.0, "absorption_of_a_small_sphere_in_water_um2_per_um3": {"400 to 700 nm": 11, "700 to 1350 nm": 7.1}, "mean_interband_ε2_from_800_to_2500_nm": 25}, "structure": {"cell": {"a": 4.16, "c": 8.247}, "sites": [["Zr", "1a", 0, 0, 0], ["Zr", "1b", "1/3", "2/3", 0.4712], ["Ni", "1a", 0, 0, 0.3144], ["Ni", "1a", 0, 0, 0.643], ["Ni", "1b", "1/3", "2/3", 0.1537], ["Au", "1b", "1/3", "2/3", 0.8202], ["Al", "1c", "2/3", "1/3", 0.2389], ["Al", "1c", "2/3", "1/3", 0.7002]], "relaxed_in": "r²SCAN", "starting_structure": "a calculated one from the Open Quantum Materials Database"}, "ground_state": {"method": "r²SCAN", "program": "dft", "energy_above_hull_meV_per_atom": 6, "magnetic_order": "none"}, "notes_on_the_results": {"notes": ["The free electrons' plasma energy is 3.35 eV (3.9 across c and 1.7 along c). The plasmon is given for light polarised across c, where the crystal conducts best. That polarisation's ε₁ first rises through zero at 0.64 eV, but with an ε₂ of 34 that is too damped to count as a plasmon. The lowest zero that is sharp, or has little loss, is the plasmon at 15.04 eV.", "Up to 8 eV, the mean ε₂ of the transitions between bands has local peaks of 39 at 0.8 eV and 23 at 2.5 eV. For light polarised across c, the ε₂ of the transitions between bands is already over 1 at 0.3 eV, the lowest energy that is looked at, so no onset is given. A clear window, in which it stays under 1 just above the plasmon, is looked for only where the plasmon lies under 5 eV.", "Between 0.5 and 5 eV, a small sphere of it in water absorbs with its most prominent peak at 1.52 eV, where its cross-section for each volume is 11 μm² per μm³ and ε is 1.4 + 10i for the polarisation that absorbs most. By 5 eV that cross-section has risen further, to 54. The sphere's plasmon needs ε₁ near −3.5 and a small ε₂.", "From 0.80 eV to 1.47 eV, ε₁ is negative for one polarisation and positive for another, and that is the widest of several such stretches. But to count as hyperbolic it has to be larger in size than ε₂ in both, and no such range is 0.05 eV wide. Within that stretch it comes nearest at 1.08 eV, where ε is −13 + 24i across c and 16 + 27i along c."]}, "run_times": {"this_property": ["r²SCAN single point with independent-particle optics (8 atoms, 576 k-points, 115 bands, k·p interpolation between the k-points): 97 s on 4 vCPUs (AMD EPYC)."]}}